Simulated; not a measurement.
{"formula": "MoPd7", "space_group": "I4/mmm", "property": "electric field gradients and quadrupole couplings", "method": {"name": "r²SCAN", "program": "our DFT code", "known_error": "In our tests on 74 crystals, none a known magnet or with a U, 83 quadrupole couplings lay typically 10% from the measured ones, but small ones can be far off, and in four salts with nearly degenerate d orbitals Fe's Mössbauer splittings were mostly 1.6 to 3 times too large."}, "notes": ["The gradients are for atoms at rest. Vzz is the tensor's principal value of largest size. A coupling is the size of eQVzz/h, for the isotope's tabulated quadrupole moment Q (Stone, IAEA, INDC(NDS)-0833, 2021). A site's number counts its element's sites in the structure's order.", "The gradients are those of the magnetic state, whose order, uneven filling of the orbitals or slight distortion can give a site a gradient or an asymmetry that the structure's symmetry forbids. Where it makes a site's atoms differ, the largest is given. An NQR line leaves out the hyperfine field of that order, which would split it.", "The remaining notes are on the crystal's structure and ground state.", "r²SCAN can give a metal moments that are too large, or that the real one lacks, and can choose the wrong order."], "caution": "Some of these results are doubtful; see the notes after them.", "values": {"sites": {"Mo": {"Vzz_1e21_V_per_m2": -0.54, "asymmetry": 0.17, "Vzz_axis": "along c", "isotope": "95Mo", "quadrupole_coupling_size_MHz": 0.286, "highest_NQR_line_MHz": 0.085}, "Pd1": {"Vzz_1e21_V_per_m2": -7.81, "asymmetry": 0.0, "isotope": "105Pd", "quadrupole_coupling_size_MHz": 125, "highest_NQR_line_MHz": 37.4}, "Pd2": {"Vzz_1e21_V_per_m2": -1.07, "asymmetry": 0.0, "isotope": "105Pd", "quadrupole_coupling_size_MHz": 17.1, "highest_NQR_line_MHz": 5.12}, "Pd3": {"Vzz_1e21_V_per_m2": -5.63, "asymmetry": 0.1, "isotope": "105Pd", "quadrupole_coupling_size_MHz": 89.8, "highest_NQR_line_MHz": 26.9}}}, "structure": {"cell": {"a": 3.922, "c": 15.501}, "sites": [["Mo", "2a", 0, 0, 0], ["Pd", "2b", 0, 0, 0.5], ["Pd", "4e", 0, 0, 0.2513], ["Pd", "8g", 0, 0.5, 0.1206]], "relaxed_in": "r²SCAN", "starting_structure": "a calculated one from the Alexandria database"}, "ground_state": {"method": "r²SCAN", "program": "our DFT code", "energy_above_hull_meV_per_atom": 35, "magnetic_order": "antiferromagnetic", "kind_of_order_is_decided_in_this_method": false}, "notes_on_the_results": {"notes": ["At Mo, a coarser mesh of k-points changes the gradient by 20%.", "By Löwdin's projections, Mo's d orbitals hold 5.01 electrons, and dxy + dx²−y² − (dxz + dyz)/2 − dz² is +0.01, with z along the axis of Vzz. These counts move charge from anions to cations, so they compare only between sites with like neighbours, and to about 0.03 electron. A positive imbalance makes Vzz more positive, but uneven p orbitals, which aren't counted, often outweigh it.", "The gradient at Pd1, Pd2 and Pd3 is what is left of large parts that cancel. In our repeats of gradients over 0.3 × 10²¹ V/m² that passed our other checks, our DFT code's and VASP's sizes differed by over a quarter at 3 of 36 sites of Pd and 12 of 55 of Pt.", "At Pd1, Pd2 and Pd3, a coarser mesh of k-points may change the gradient by up to a quarter, or by 0.04 × 10²¹ V/m² where it is small.", "The remaining notes are on the crystal's structure and ground state.", "The magnetic order is undecided, since the lowest states are too close to rank with confidence."]}, "run_times": {"this_property": ["Our DFT code, r²SCAN single point with electric field gradients, 2 runs (16 atoms, spin-polarised): 78 s (400 k-points) and 2.0 min (768 k-points) on 16 vCPUs (AMD EPYC).", "Our DFT code, r²SCAN single point (16 atoms, 400 k-points, spin-polarised): 82 s on 16 vCPUs (AMD EPYC).", "Together these used 75 vCPU-minutes."]}}